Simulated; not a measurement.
{"formula": "BaSrGaGeN", "space_group": "P2_1/m", "property": "band gap under pressure", "method": {"name": "r²SCAN+rVV10, from cells of slightly less and more volume with the shape and atoms relaxed, at 0 K", "program": "dft", "known_error": "In our tests of r²SCAN on nine mostly stiff crystals without moments, the gap's dE/d ln V was on average 1.0 eV from the measured one and its dE/dP 7 meV per GPa, though a soft crystal's error per GPa can be many times that."}, "caution": "Some of these results are doubtful; see the notes after them.", "values": {"gap_slope_with_pressure_meV_per_GPa": -2.5, "gap_slope_with_log_volume_eV": 0.12, "least_direct_gap_slope_with_log_volume_eV": 0.75, "hydrostatic_bulk_modulus_GPa": 48.3}, "structure": {"cell": {"a": 7.057, "b": 4.111, "c": 9.007, "beta": 108.74}, "sites": [["Ba", "2e", 0.2078, 0.25, 0.4621], ["Sr", "2e", 0.1854, 0.25, 0.881], ["Ga", "2e", 0.5362, 0.25, 0.236], ["Ge", "2e", 0.6692, 0.25, 0.8103], ["N", "2e", 0.8179, 0.25, 0.3172]], "relaxed_in": "r²SCAN+rVV10", "starting_structure": "a calculated one from the Open Quantum Materials Database"}, "ground_state": {"method": "r²SCAN+rVV10", "program": "dft", "energy_above_hull_meV_per_atom": 19, "band_gap_eV": 0.08, "magnetic_order": "none"}, "notes_on_the_results": {"notes": ["With 1% less and more volume (steps of 0.01 in ln V), and the shape and atoms relaxed, the pressure changes by +0.49 and −0.47 GPa, which is a bulk modulus of 48.3 GPa. Each 1% of volume changes a by 0.35%, b by 0.26% and c by 0.44%, and the angles too.", "The r²SCAN+rVV10 gap changes by −1 meV when squeezed and by +2 meV when stretched, so dE/d ln V is 0.12 eV and dE/dP is −2.5 meV per GPa.", "The least direct gap changes by −7 meV when squeezed and by +8 meV when stretched, so its dE/d ln V is 0.75 eV and its dE/dP is −15.6 meV per GPa.", "A slope of under 1 eV in the volume is within the method's error, so even its sign is unsure.", "The remaining notes are on the crystal's structure and ground state.", "In r²SCAN+rVV10, a gap as narrow as this crystal's is often half the real one, or less."]}, "run_times": {"this_property": ["r²SCAN+rVV10 relaxation in a fixed cell, 7 runs (10 atoms, 144 k-points): from 9 s (1 step) to 28 s (4 steps) on 16 vCPUs, summing to 2.0 min.", "r²SCAN+rVV10 single point with band energies, 3 runs (10 atoms, 96 k-points, bands at 157 k-points): 8 to 12 s each on 16 vCPUs, summing to 32 s.", "Together these used 40 vCPU-minutes."]}}